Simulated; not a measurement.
{"formula": "Al2SiO", "space_group": "I-42d", "property": "Seebeck coefficient against doping and temperature", "of": {"carriers": "electrons"}, "method": {"name": "Boltzmann equation at a constant relaxation time, on HSE06's bands with spin–orbit coupling, as our own script fitted them to its levels and r²SCAN's", "program": "The DFT code and BoltzTraP2 26.3.1", "known_error": "In our tests on five undoped semimetals at 300 K, it had the wrong sign in two, and missed the measured coefficients by 8 to 79 μV/K, while it gave another, Fe₂VAl, a false gap of about 1 eV. In later tests with the DFT code on ScAs and WSi₂, whose bands overlap by over 1 eV, it had the right signs, and missed their small coefficients by up to 7 μV/K. Our only test on a doped crystal whose bands overlap by over 0.1 eV in r²SCAN was Cu₃SbSe₄, which is really a semiconductor, and there it missed measured coefficients by up to 370 μV/K."}, "notes": ["BoltzTraP2 interpolated the bands from 302 k-points that symmetry leaves distinct, and misses further points near the edges by about 1 meV.", "Each mass is that of one parabolic band with as many electrons and the same conductivity or Seebeck coefficient. Those are of the electrons alone, and count the undoped crystal's own among them.", "The values without an axis are for grains of all orientations side by side.", "While one sign of carrier conducts, the coefficient depends on how the relaxation time changes with energy, and not on its length. The second set of values has scattering in proportion to the density of states, which in doped crystals missed measurements by more, nearly always falling short, and sometimes had the wrong sign. Among undoped semimetals it had the measured sign in CoSi, NbP, NbAs, TaAs and ScAs, but on r²SCAN's bands not in Fe₂VAl.", "Doping only moves the Fermi level in the static crystal's bands, which is crude at 10²¹ per cm³. Phonon drag and polarons are left out, and whether the crystal can be so doped or so heated isn't calculated."], "caution": "Some of these results are doubtful; see the notes after them.", "structure": {"cell": {"a": 4.881, "c": 10.397}, "sites": [["Al", "8d", 0.3343, 0.25, 0.125], ["Si", "4a", 0, 0, 0], ["O", "4b", 0, 0, 0.5]], "relaxed_in": "r²SCAN", "starting_structure": "a guess, made by putting other elements into a known structure and scaling its cell"}, "values": {"net_doping_per_cm3": [1e+18, 1e+19, 1e+20, 1e+21], "seebeck_coefficient_microvolt_per_K": {"300 K": [21, 16, -36, null], "600 K": [20, 15, -39, null], "900 K": [19, 14, -31, null]}, "seebeck_coefficient_with_scattering_by_density_of_states_microvolt_per_K": {"300 K": [-56, -60, -38, null], "600 K": [-61, -61, -53, null], "900 K": [-58, -58, -55, null]}, "seebeck_coefficient_by_axis_microvolt_per_K": {"a": {"300 K": [30, 24, -34, null], "600 K": [32, 26, -32, null], "900 K": [31, 26, -22, null]}, "c": {"300 K": [-1, -6, -41, null], "600 K": [-10, -15, -57, null], "900 K": [-13, -18, -54, null]}}, "conductivity_over_relaxation_time_1e18_per_ohm_m_s": {"300 K": [9.8, 9.7, 12, null], "600 K": [13, 13, 14, null], "900 K": [17, 17, 18, null]}, "conductivity_over_relaxation_time_by_axis_1e18_per_ohm_m_s": {"a": {"300 K": [11, 11, 12, null], "600 K": [14, 14, 15, null], "900 K": [19, 19, 19, null]}, "c": {"300 K": [7.9, 7.9, 11, null], "600 K": [11, 11, 13, null], "900 K": [14, 14, 16, null]}}, "undoped_seebeck_coefficient_microvolt_per_K": {"300 K": 22, "600 K": 21, "900 K": 19}, "undoped_seebeck_coefficient_with_scattering_by_density_of_states_microvolt_per_K": {"300 K": -56, "600 K": -61, "900 K": -58}, "undoped_seebeck_coefficient_by_axis_microvolt_per_K": {"a": {"300 K": 30, "600 K": 32, "900 K": 31}, "c": {"300 K": -1, "600 K": -10, "900 K": -13}}, "undoped_conductivity_over_relaxation_time_1e18_per_ohm_m_s": {"300 K": 9.8, "600 K": 13, "900 K": 17}, "undoped_conductivity_over_relaxation_time_by_axis_1e18_per_ohm_m_s": {"a": {"300 K": 11, "600 K": 14, "900 K": 19}, "c": {"300 K": 7.9, "600 K": 11, "900 K": 14}}, "undoped_carriers_of_each_sign_per_cm3": {"300 K": 5e+19, "600 K": 7.1e+19, "900 K": 1e+20}, "fermi_level_above_the_conduction_band_bottom_eV": {"300 K": [0.14, 0.15, 0.22, null], "600 K": [0.16, 0.17, 0.23, null], "900 K": [0.18, 0.19, 0.25, null]}, "conductivity_mass_in_electron_masses": {"300 K": [0.24, 0.24, 0.26, null], "600 K": [0.26, 0.26, 0.27, null], "900 K": [0.28, 0.28, 0.29, null]}, "seebeck_mass_in_electron_masses": {"300 K": [0.33, 0.33, 0.36, null], "600 K": [0.35, 0.35, 0.37, null], "900 K": [0.37, 0.37, 0.38, null]}, "highest_power_factor_over_relaxation_time_1e10_W_per_m_K2_s": {"300 K": 2.3, "600 K": 7.2, "900 K": 13}, "doping_at_that_power_factor_per_cm3": {"300 K": 2e+20, "600 K": 3e+20, "900 K": 4e+20}, "seebeck_coefficient_at_that_power_factor_microvolt_per_K": {"300 K": -36, "600 K": -52, "900 K": -60}, "overlap_of_these_bands_eV": 0.18}, "ground_state": {"method": "r²SCAN", "program": "dft", "energy_above_hull_meV_per_atom": 430, "magnetic_order": "none"}, "notes_on_the_results": {"notes": ["The bands are r²SCAN's, corrected by a fit to HSE06's own levels at 60 k-points. Near the edges the fit misses a point that is left out of it by about 1 meV, on average.", "The bands have an overlap of 0.18 eV, against an overlap of 0.42 eV in r²SCAN with spin–orbit coupling. A narrow gap or an overlap can change much with the method, and these results with it.", "Within 0.3 eV of their bottom, the conduction bands have minima at a point near k = (0, 0, 0.64) (2 valleys). Here k is in the reciprocal axes of the conventional cell. Valleys with a barrier of under 15 meV between them count as one.", "If the real crystal has a gap, even HSE06 may leave it too narrow or closed, since the structure was relaxed without one, which can move the bonds that set it.", "The undoped crystal's own electrons and holes change the coefficient by 10 μV/K or more up to 10²⁰ per cm³ at 300 K, up to 10²⁰ at 600 K and up to 10²⁰ at 900 K, and the second set's often at heavier doping and lower temperature too. Those values, of which some even have their sign reversed, hang on the overlap, and on giving electrons and holes the same relaxation time.", "The undoped values hang on the overlap, and the coefficient above all on the assumption that electrons and holes have the same relaxation time. At 300, 600 and 900 K the two sets disagree even in its sign, so the bands alone don't settle it.", "A null Seebeck coefficient at one doping is where the Fermi level would lie over 0.5 eV beyond the overlap, which wasn't calculated.", "The highest power factor is sought among the dopings of 10¹⁷ to 10²¹ per cm³ that give the coefficient the carriers' own sign, and leave the Fermi level within 0.5 eV of the overlap. At 300, 600 and 900 K its coefficient is under 100 μV/K in size, so the carriers' own conduction of heat would leave a poor thermoelectric.", "The remaining notes are on the crystal's structure and ground state.", "The crystal's relaxation moved far from the starting structure.", "The ground state's bands, in r²SCAN, touch or overlap only slightly, and that functional can close a real gap."]}, "run_times": {"this_property": ["r²SCAN+SOC single point with band energies, 6 runs (8 atoms, 400 k-points): from 8 s (bands at 12 k-points) to 22 s (bands at 200 k-points) on 16 vCPUs (AMD EPYC), summing to 73 s.", "Gaussian-process model of a hybrid's correction to the bands, 3 runs: 2 s each on 4 vCPUs (AMD EPYC), summing to 6 s.", "HSE06+SOC single point with band energies, 2 runs (8 atoms, 75 k-points, light settings): 58 s (bands at 28 k-points) and 59 s (bands at 20 k-points) on 16 vCPUs (AMD EPYC).", "BoltzTraP2, band interpolation and Boltzmann transport (8 atoms, 10 bands, 302 irreducible k-points): 9 s on 4 vCPUs (AMD EPYC).", "BoltzTraP2, band interpolation and search for valleys (8 atoms, 10 bands, 302 irreducible k-points): 4 s on 4 vCPUs (AMD EPYC).", "Together these used 52 vCPU-minutes."]}}